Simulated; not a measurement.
{"formula": "Pd6CuAg2", "space_group": "C2/m", "property": "plasma frequency and Fermi velocity", "method": {"name": "r²SCAN", "program": "The DFT code and BoltzTraP2 26.3.1", "known_error": "In our tests on 28 metals, its plasma frequencies missed the measured ones by 13% in the median and were mostly too high, most of all in the magnets Fe and FeSn, at 1.7 and 2.6 times the measured."}, "notes": ["BoltzTraP2 interpolated the bands from 9044 irreducible k-points. The sums over the Fermi surface are at 300 K, without spin–orbit coupling. The plasma frequency is Drude's, unscreened. All electrons are taken to have one mean free path λ, which isn't calculated. Correlations that make electrons heavier are left out."], "values": {"plasma_frequency_eV": 3.92, "rms_fermi_velocity_1e5_m_per_s": 2.99, "resistivity_times_mean_free_path_1e-16_ohm_m2": 13.6, "lowest_plasma_frequency_eV": 3.18, "highest_plasma_frequency_eV": 4.39, "resistivity_times_mean_free_path_along_best_axis_1e-16_ohm_m2": 12.0, "resistivity_times_mean_free_path_along_worst_axis_1e-16_ohm_m2": 16.7}, "structure": {"cell": {"a": 8.831, "b": 3.901, "c": 8.359, "beta": 109.62}, "sites": [["Pd", "4i", 0.0081, 0, 0.6798], ["Pd", "4i", 0.326, 0, 0.1059], ["Pd", "4i", 0.3455, 0, 0.789], ["Cu", "2a", 0, 0, 0], ["Ag", "4i", 0.3321, 0, 0.4436]], "relaxed_in": "r²SCAN", "starting_structure": "a calculated one from the Alexandria database"}, "ground_state": {"method": "r²SCAN", "program": "dft", "energy_above_hull_meV_per_atom": 16, "magnetic_order": "none"}, "notes_on_the_results": {"notes": ["The plasma frequency is 4.39 eV normal to the ab plane, 4.09 along b and 3.18 along a, with a root mean square of 3.92. On their own k-mesh, these sums have 1.00 states per eV and atom at the Fermi level.", "The resistivity times λ is 12.0 × 10⁻¹⁶ Ω m² along b, 13.0 at 2° from the normal to the ab plane and 16.7 at 2° from a, with a harmonic mean of 13.6."]}, "run_times": {"this_property": ["r²SCAN single point with band energies, 22 runs (9 atoms, 320 k-points): from 11 s (bands at 164 k-points) to 26 s (bands at 904 k-points) on 16 vCPUs (AMD EPYC), summing to 7.1 min.", "BoltzTraP2, band interpolation and Boltzmann transport, 3 runs (9 atoms, 9 bands): from 12 s (448 irreducible k-points) to 18 s (1,101 irreducible k-points) on 4 vCPUs (Intel Xeon), summing to 43 s.", "BoltzTraP2, band interpolation and Boltzmann transport, 2 runs (9 atoms, 9 bands): 42 s (3,232 irreducible k-points) and 3.1 min (9,044 irreducible k-points) on 32 vCPUs.", "Together these used 4.0 vCPU-hours."]}}